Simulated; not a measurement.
{"material": "amorphous Hf₇₀Mg₃₀ oxynitride with 31% N", "family": "amorphous high-κ oxides", "design": {"base": "Hf", "second": "Mg", "second_percent": 30, "third": null, "third_percent": 0, "fourth": null, "fourth_percent": 0, "nitrogen": 31}, "nominal_atomic_percent": {"Hf": 28.32, "Mg": 12.14, "N": 18.46, "O": 41.09}, "method": "One cell of this glass, which learned potentials quenched from the melt and DFT then relaxed. One cell's values scatter about the glass's. Springs kept the hot anions from pairing. So fast a quench leaves more disorder than a real glass has, and the composition may really crystallise or unmix. VASP then calculated the cells in r²SCAN+rVV10 at one k-point, without spin. A cell counts as relaxed if no force is over 0.15 eV/Å. A learned potential proposes how the ions follow a strain or a field, and directions in which it slides are pinned. That can leave one cell's modulus a fifth too high. The moduli are Voigt's averages, an upper bound. Neighbours are counted within 1.32 times the cation's usual distance to its three nearest anions, and their means are over the cations. The mean bond length averages each kind of bond's median. The formation energy is from the elements' crystals and molecules, whose runs had their own cutoff and k-meshes, with no correction. The electrons' responses are plain r²SCAN's. The spectrum is of independent electrons on a finer mesh, with the empty bands raised by HSE06's shift. Tauc's line is fitted where α is 30,000 to 200,000 per cm, and no gap is given where it ends well below the cells' lowest transitions. The index is at 633 nm, from ε∞ in a finite field, with that spectrum's dispersion.", "check_against_measurements": {"summary": "Against measurements on dense films and bulk glasses of oxides and oxynitrides, this method's mean error, and its root-mean-square error in a change, were: density 1% low and 5% (45 cases); Young's modulus 18% low and 21% (29 cases); index 1% high and 3% (34 cases); dielectric constant κ 3% low and 37% (76 cases); Tauc gap 13% low and 23% (31 cases, and 1 with no value). Over amorphous materials of all sorts, they were 1% high and 2% for 50 bond lengths, and 1% high and 13% for 53 coordination numbers. No formation energy or thermal conductivity was compared.", "properties": {"density": {"bar": "met", "least_change_taken_as_resolved": "12%"}, "Young's modulus": {"bar": "missed, with an error in a change of 21% (23% among films), against a bar of 11% and 64% for predicting no change", "least_change_taken_as_resolved": "26%"}, "refractive index": {"bar": "missed, with an error in a change of 4.1% among films, against a bar of 3.5% and 19% for predicting no change", "least_change_taken_as_resolved": "7%"}, "dielectric constant κ": {"bar": "missed, with an error in a change of 37% (45% among films), against a bar of 15% and 90% for predicting no change", "least_change_taken_as_resolved": "57%"}, "Tauc gap": {"bar": "missed, with an error in a change of 23%, against a bar of 9% and 39% for predicting no change", "least_change_taken_as_resolved": "26%"}, "mean bond length": {"bar": "missed, with an error in a change of 2.7% among films, against a bar of 2% and 22% for predicting no change", "least_change_taken_as_resolved": "4%"}, "mean coordination number": {"bar": "missed, with an error in a change of 13% (15% among films), against a bar of 10% and 69% for predicting no change", "least_change_taken_as_resolved": "17%"}}}, "atoms_in_the_cell": {"Hf": 28, "Mg": 11, "N": 18, "O": 40}, "density_g_per_cm3": 8.39, "youngs_modulus_gpa": 157.872, "mean_coordination": 5.615, "mean_bond_length_angstrom": 2.106, "formation_energy_ev_per_atom": -2.892, "bulk_modulus_gpa": 131.959, "shear_modulus_gpa": 60.692, "failures": [], "structure_from_the_learned_potential": {"cubic_cell_side_angstrom": 10.685, "positions_angstrom": {"Hf": [[8.968, 9.729, 6.237], [9.905, 3.49, 1.158], [1.977, 1.598, 2.236], [7.243, 7.43, 3.617], [4.606, 1.213, 4.118], [3.155, 9.826, 8.685], [6.593, 0.171, 9.0], [7.292, 5.314, 1.055], [1.555, 0.944, 5.832], [9.377, 2.631, 4.196], [6.771, 2.191, 1.255], [10.331, 4.41, 7.494], [7.421, 3.847, 8.979], [2.527, 6.819, 9.52], [2.088, 2.207, 9.681], [7.989, 8.422, 0.693], [4.889, 7.171, 0.992], [7.678, 7.307, 8.609], [2.202, 9.289, 1.069], [2.713, 8.943, 3.962], [6.569, 4.267, 3.938], [6.943, 1.763, 6.404], [1.987, 6.341, 6.721], [1.839, 6.389, 1.93], [10.315, 9.499, 3.203], [5.412, 9.308, 6.044], [1.684, 3.951, 4.537], [0.09, 8.636, 8.928]], "Mg": [[4.335, 1.69, 7.731], [4.029, 4.171, 1.813], [9.973, 0.513, 0.487], [10.392, 6.024, 10.284], [4.232, 6.326, 4.094], [6.81, 5.794, 6.403], [4.429, 4.301, 6.809], [9.857, 1.273, 8.148], [5.12, 10.28, 1.529], [4.636, 4.678, 9.542], [7.553, 10.492, 3.543]], "N": [[4.982, 10.282, 7.931], [6.181, 3.783, 0.109], [2.565, 2.061, 4.258], [1.949, 8.375, 7.948], [2.685, 5.101, 3.216], [0.797, 5.832, 8.525], [3.486, 5.756, 0.342], [5.82, 5.845, 2.447], [6.626, 6.719, 10.361], [6.366, 0.143, 5.202], [8.011, 0.303, 7.467], [3.462, 7.943, 2.242], [0.998, 8.083, 2.857], [3.385, 0.02, 2.543], [8.61, 8.84, 4.32], [8.171, 3.608, 2.441], [1.147, 7.854, 0.009], [7.742, 3.159, 5.222]], "O": [[6.273, 2.161, 8.353], [0.735, 10.653, 1.782], [0.314, 3.06, 2.951], [5.303, 5.131, 5.27], [0.585, 2.834, 8.494], [2.89, 7.399, 5.24], [8.419, 6.902, 1.946], [8.791, 2.94, 7.837], [8.545, 1.906, 0.317], [0.543, 2.136, 0.477], [0.372, 5.157, 1.177], [3.605, 3.159, 8.795], [3.595, 6.021, 7.987], [5.218, 3.013, 3.015], [5.447, 8.029, 4.45], [2.486, 0.212, 10.281], [9.334, 8.259, 7.498], [1.102, 10.17, 4.5], [10.608, 0.071, 6.685], [10.383, 10.477, 9.44], [2.992, 2.693, 0.92], [6.176, 0.779, 2.671], [0.349, 5.284, 5.798], [5.879, 0.718, 0.111], [8.471, 5.522, 7.869], [9.284, 7.552, 9.968], [2.667, 4.477, 6.156], [7.397, 9.16, 9.59], [6.591, 7.79, 6.993], [2.477, 0.915, 7.704], [0.209, 2.599, 5.643], [4.94, 2.317, 5.987], [8.937, 9.896, 1.634], [8.899, 4.633, 10.41], [3.822, 8.569, 10.274], [7.73, 5.9, 4.675], [9.254, 0.731, 3.966], [5.985, 4.801, 7.983], [6.301, 8.7, 1.797], [3.643, 10.294, 5.359]]}}, "structure_relaxed_by_dft": {"cubic_cell_side_angstrom": 10.681, "positions_angstrom": {"Hf": [[8.971, 9.749, 6.223], [9.906, 3.475, 1.151], [1.971, 1.584, 2.229], [7.22, 7.445, 3.611], [4.616, 1.235, 4.121], [3.177, 9.804, 8.693], [6.6, 0.182, 9.011], [7.318, 5.319, 1.091], [1.582, 0.916, 5.839], [9.371, 2.645, 4.205], [6.76, 2.195, 1.274], [10.315, 4.383, 7.46], [7.417, 3.864, 8.992], [2.519, 6.767, 9.491], [2.074, 2.173, 9.668], [8.002, 8.419, 0.688], [4.886, 7.179, 0.962], [7.682, 7.315, 8.602], [2.19, 9.267, 1.063], [2.734, 8.957, 3.961], [6.532, 4.28, 3.968], [6.947, 1.796, 6.427], [1.959, 6.332, 6.685], [1.843, 6.361, 1.918], [10.313, 9.483, 3.203], [5.4, 9.326, 6.049], [1.683, 3.94, 4.521], [0.098, 8.641, 8.906]], "Mg": [[4.336, 1.699, 7.727], [4.037, 4.161, 1.792], [9.972, 0.509, 0.492], [10.383, 6.013, 10.262], [4.228, 6.343, 4.074], [6.804, 5.811, 6.408], [4.403, 4.342, 6.83], [9.85, 1.269, 8.152], [5.13, 10.285, 1.54], [4.631, 4.627, 9.571], [7.555, 10.495, 3.556]], "N": [[4.995, 10.292, 7.932], [6.179, 3.789, 0.122], [2.564, 2.055, 4.256], [1.973, 8.361, 7.932], [2.705, 5.082, 3.202], [0.786, 5.804, 8.499], [3.482, 5.733, 0.336], [5.828, 5.851, 2.459], [6.664, 6.718, 10.376], [6.363, 0.161, 5.214], [8.01, 0.303, 7.47], [3.463, 7.927, 2.229], [1.033, 8.105, 2.833], [3.393, 0.014, 2.557], [8.597, 8.836, 4.312], [8.169, 3.615, 2.442], [1.147, 7.838, 10.672], [7.74, 3.187, 5.232]], "O": [[6.266, 2.169, 8.376], [0.727, 10.641, 1.778], [0.313, 3.045, 2.94], [5.282, 5.162, 5.285], [0.565, 2.818, 8.493], [2.884, 7.396, 5.222], [8.436, 6.91, 1.96], [8.761, 2.92, 7.831], [8.542, 1.9, 0.322], [0.552, 2.119, 0.468], [0.379, 5.144, 1.158], [3.585, 3.154, 8.791], [3.582, 6.008, 7.955], [5.215, 3.01, 3.001], [5.416, 8.079, 4.426], [2.486, 0.186, 10.291], [9.336, 8.271, 7.487], [1.094, 10.154, 4.498], [10.627, 0.065, 6.707], [10.388, 10.47, 9.444], [2.994, 2.67, 0.916], [6.175, 0.777, 2.685], [0.337, 5.284, 5.76], [5.88, 0.72, 0.122], [8.469, 5.521, 7.864], [9.295, 7.556, 9.954], [2.653, 4.472, 6.139], [7.394, 9.159, 9.589], [6.591, 7.811, 6.978], [2.48, 0.91, 7.731], [0.218, 2.598, 5.647], [4.947, 2.346, 5.985], [8.928, 9.906, 1.642], [8.899, 4.629, 10.41], [3.838, 8.529, 10.248], [7.704, 5.909, 4.668], [9.242, 0.734, 4.041], [5.98, 4.814, 7.992], [6.305, 8.698, 1.782], [3.612, 10.321, 5.385]]}}, "run_times": ["melt and quench on the learned potential PET-MAD-S 1.6 (with VASP's single points, to correct its pressure), 6 runs (96 to 99 atoms): 3,506 to 8,001 s each on 4 vCPUs (AMD EPYC, Intel Xeon).", "r²SCAN+rVV10 relaxation in VASP, 6 runs (96 to 99 atoms): 360 to 740 s each on 16 vCPUs (AMD EPYC, Intel Xeon).", "r²SCAN response to a field in VASP, 4 runs (96 to 99 atoms): 803 to 1,455 s each on 16 vCPUs (AMD EPYC, Intel Xeon).", "r²SCAN+rVV10 force constants in VASP, 4 runs (96 to 99 atoms): 467 to 797 s each on 16 vCPUs (AMD EPYC, Intel Xeon).", "r²SCAN+rVV10 elastic constants in VASP, 6 runs (96 to 99 atoms): 842 to 3,415 s each on 16 vCPUs (AMD EPYC, Intel Xeon).", "HSE06 levels in VASP, 4 runs (96 to 99 atoms): 194 to 282 s each on 16 vCPUs (AMD EPYC, Intel Xeon).", "r²SCAN optical spectrum in VASP, 4 runs (96 to 99 atoms): 539 to 571 s each on 16 vCPUs (AMD EPYC, Intel Xeon)."]}